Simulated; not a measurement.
{"formula": "Li2HfO3", "space_group": "C2/c", "property": "point defect", "of": {"defect": "interstitial O"}, "method": {"name": "HSE06 supercell at one k-point, with the atoms held where r²SCAN left them after a search in PBEsol, and corrected for its size", "program": "VASP 6.6.1, with our DFT code for the band gap and the permittivities, and pydefect 0.10.1 for the correction", "known_error": "This sort of defect wasn't checked systematically, but donors' levels deeper than 0.1 eV were 0.3 eV from measured ones on average, and anion vacancies' 0.5 eV; it binds localised holes less deeply than our study in r²SCAN, by up to 2 eV in the widest gaps."}, "notes": ["Charges from +2 to −2 were calculated, in a supercell of 96 atoms whose images lie 10.7 Å apart. There, at one mean-value k-point, away from Γ, VASP relaxed 16 defect structures with PBEsol, and then, with r²SCAN, the best at each charge that the defect held. A relaxation stops, often at its first step in the second functional, once it is predicted to gain under 4 meV more in the first or 8 meV in the second, and that gain is counted. One that runs out of steps may have up to 50 meV left. The size correction (after Kumagai and Oba) uses a static permittivity of 19 to 47 by axis.", "Each charge's spin was chosen at a k-point that splits degenerate levels, and in PBEsol unless another came close there, so a higher one may be the true one. Only its likeliest places were calculated, so a lower one may have been missed. Only the nearest neighbours are listed, so longer bonds may be left out.", "The remaining notes are on the crystal's structure and ground state.", "The gap in r²SCAN is typically 20 to 30% too narrow, by our tests."], "caution": "Some of these results are doubtful; see the notes after them.", "values": {"host_band_gap_eV": 6.02, "stable_charges": [1, 0, -1, -2], "transition_levels": [{"charges": "+1/0", "above_valence_band_eV": 0.44, "below_conduction_band_eV": 5.58}, {"charges": "0/-1", "above_valence_band_eV": 3.19, "below_conduction_band_eV": 2.83}, {"charges": "-1/-2", "above_valence_band_eV": 3.37, "below_conduction_band_eV": 2.65}]}, "structure": {"cell": {"a": 5.363, "b": 8.967, "c": 5.359, "beta": 112.29}, "sites": [["Li", "4e", 0, 0.2407, 0.25], ["Li", "4e", 0, 0.9249, 0.25], ["Hf", "4e", 0, 0.5913, 0.25], ["O", "4c", 0.25, 0.25, 0], ["O", "8f", 0.2298, 0.4243, 0.5135]], "relaxed_in": "r²SCAN", "starting_structure": "a calculated one from the Materials Cloud three-dimensional crystals database, as copied in the data set Massive Atomic Diversity"}, "ground_state": {"method": "r²SCAN", "program": "our DFT code", "energy_above_hull_meV_per_atom": 0, "magnetic_order": "none"}, "notes_on_the_results": {"notes": ["VASP then ran HSE06 on six of the defect's structures and on the perfect cell, with the atoms held. Those are the states that were stable in r²SCAN or might become so, and the hybrid hasn't tested any other charge. The valence-band top is the perfect cell's highest level, moved by r²SCAN's step from its k-point to the true top, and the gap of 6.0 eV is HSE06's by our DFT code. These values leave out spin–orbit coupling, which narrows the ground state's gap by 0.02 eV.", "As the Fermi level rises through the gap, the defect's charge goes from +1 to 0, then −1, then −2. (+1/0) lies 0.44 eV above the valence-band top and 5.58 eV below the conduction-band bottom. (0/−1) lies 3.19 eV above the valence-band top and 2.83 eV below the conduction-band bottom. (−1/−2) lies 3.37 eV above the valence-band top and 2.65 eV below the conduction-band bottom.", "Counting from the valence-band top, the study from r²SCAN's energies, in the same gap, has (+2/+1) at 0.33 eV; (+1/0) at 0.72 eV; (0/−1) unsettled at 3.02 eV; (−1/−2) at 3.47 eV. That study's energy at a charge of −1 isn't plain r²SCAN's, whose self-interaction tends to spread a carrier. The trapped hole's energy is taken from its orbital, as calculated in the same structure without that carrier.", "At a charge of −2, it has 2 Li at 1.87 Å and 3 Hf at 2.09 to 2.42 Å, and one O atom has moved 1.0 Å away from it. At a charge of −1, with one unpaired electron and 89% of the atoms' spin on two O, it has 2 Li at 1.87 Å, 1 O at 2.00 Å and 2 Hf at 2.11 Å, and one O atom has moved 1.0 Å away from it. At a charge of 0, it has 1 O at 1.52 Å, and one O atom has moved 0.8 Å away from it. At a charge of +1, with one unpaired electron and 61% of the atoms' spin on two O, it has 1 O at 1.41 Å, and one O atom has moved 0.7 Å away from it.", "At a charge of +2, HSE06 leaves a force of 1.4 eV/Å, net of any in the perfect cell, on an atom of a localised state that misses being stable by 0.09 eV, so that state might gain up to some tenths of an eV by relaxing. With self-interaction taken out, the study in r²SCAN traps a hole 3.47 eV from the valence-band top, at a charge of −1. Methods can differ by half an eV or more on such a carrier, even on one structure.", "The charge −1 is stable by only 0.09 eV, which is within this method's error, so it may not be stable at all. In the study in r²SCAN, the last hole at a charge of +1 is bound hardly more deeply, if at all, than one that traps itself in the perfect crystal, which gains 0.77 eV with its self-interaction avoided. So it may belong or pass to the host, and that charge may not be stable. HSE06 often makes so wide a gap too narrow, by a few tenths of an eV or, in the widest, by over 2 eV, so levels may lie further from one edge or both than is given, and one just inside the true gap may be missed."]}, "run_times": {"this_property": ["Our DFT code, r²SCAN single point (12 atoms, 84 k-points): 6 s on 4 vCPUs (Intel Xeon 6975P-C).", "Our DFT code, HSE06 single point with band energies (12 atoms, 60 k-points, bands at 3 k-points): 42 s on 16 vCPUs (Intel Xeon).", "Our DFT code, r²SCAN single point with band energies (12 atoms, 180 k-points, bands at 4 k-points): 26 s on 4 vCPUs (Intel Xeon 6975P-C).", "Our DFT code, r²SCAN DFPT Γ-point phonons, permittivity and Born charges with their ground state (12 atoms, 84 k-points, further k-points of its own for the field's response): 33 s on 4 vCPUs (AMD EPYC 9R45).", "pydefect, finite-size charge corrections, 27 runs: 2 to 5 s each on 4 vCPUs, summing to 76 s.", "Its runs, timed or not, include those on the perfect crystal, and the semilocal search for the defect's structures."]}}